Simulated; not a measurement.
{"formula": "Bi3(TeO6)(BO3)", "space_group": "P6_3", "property": "relaxed structure and ground state", "method": {"name": "vdW-DF-cx", "program": "VASP 6.6.1", "in_general": "The crystal is relaxed with density functional theory in VASP, a plane-wave PAW code, using vdW-DF-cx, a nonlocal van der Waals functional, with spin. DFT starts from a learned potential's guess (PET-MAD or PET-OMat) where that lies near the starting structure, and from the starting structure too where the guess goes far. A few collinear magnetic orders are tried wherever a moment survives, and the relaxation keeps the starting symmetry unless such an order lowers it. All this is at 0 K, for perfectly ordered crystals, without zero-point energy, spin–orbit coupling or a Hubbard U. VASP gives the energies, forces and stresses, and our own optimiser moves the atoms and the cell, with the stress corrected for the finite cutoff.", "caveats": ["Spin–orbit coupling, which is left out, may narrow this gap. In our tests on 266 insulators with bismuth, pooled over methods from PBE and r²SCAN to hybrids and G₀W₀, it took 0.45 eV off the gap in the median, and up to 1.7."]}, "structure": {"cell": {"a": 8.814, "c": 5.781}, "sites": [["Bi", "6c", 0.054, 0.3478, 0], ["B", "2a", 0, 0, 0.1846], ["Te", "2b", "1/3", "2/3", 0.5331], ["O", "6c", 0.0731, 0.1801, 0.6767], ["O", "6c", 0.1248, 0.5878, 0.7297], ["O", "6c", 0.2134, 0.7535, 0.3395]], "relaxed_in": "vdW-DF-cx", "starting_structure": "a measured one from the Crystallography Open Database", "before_relaxation": {"space_group": "P6_3", "cell": {"a": 8.751, "c": 5.898}, "sites": [["Bi", "6c", 0.0479, 0.3462, 0], ["B", "2a", 0, 0, 0.1819], ["Te", "2b", "1/3", "2/3", 0.5256], ["O", "6c", 0.0804, 0.1813, 0.6736], ["O", "6c", 0.126, 0.5853, 0.7111], ["O", "6c", 0.2135, 0.7536, 0.339]]}}, "values": {"volume_Å3_per_atom": 13.89, "density_g_per_cm3": 7.77, "formation_energy_eV_per_atom": -1.524, "band_gap_eV": 2.68, "least_direct_gap_eV": 2.89, "magnetic_order": "none"}, "measured": ["Measured at an unlisted temperature: a = 8.751 Å and c = 5.898 Å (Xia et al., Journal of the American Chemical Society, 2016; COD 4125285). The relaxed volume is 0.6% smaller. In the measured cell, the relaxed fractional coordinates put every atom within 0.09 Å of its measured place."], "notes_on_the_results": {"notes": ["Relaxed Bi₃(TeO₆)(BO₃): space group P6_3, 28 atoms in the primitive cell, 13.89 Å³ per atom, 7.77 g/cm³", "Neighbours: Bi has 7 O (6 at 2.26 to 2.46 and 1 at 3.02 Å) [1 more O at 3.15 Å]. B has 3 O at 1.38 Å. Te has 6 O (3 at 1.94 and 3 at 1.97 Å) [TeO₆ octahedron, angles 83 to 98°]. O1 has 1 B at 1.38 Å and 3 Bi (1 at 2.34, 1 at 2.44 and 1 at 3.02 Å). O2 has 1 Te at 1.97 Å and 2 Bi at 2.34 and 2.45 Å. O3 has 1 Te at 1.94 Å and 2 Bi at 2.26 and 2.46 Å. The shortest Bi–B distance is 3.05 Å and Bi–Te 3.36 Å.", "Formation energy: −1.524 eV per atom, from rhombohedral Bi (space group R-3m), α-rhombohedral B (space group R-3m), trigonal Te (space group P3_121) and O₂ molecules.", "Magnetism: no moments survive from a start with parallel spins.", "Band gap (vdW-DF-cx): 2.68 eV, indirect, from a point near k = (0, 0, 0.14) to a point near k = (0, 0, 0.4). At their nearest, the two edges' k-points lie 0.28 Å⁻¹ apart. The least direct gap is 2.89 eV, at a point near k = (0, 0, 0.29). Spin–orbit coupling, which is left out, may narrow this gap. In our tests on 266 insulators with bismuth, pooled over methods from PBE and r²SCAN to hybrids and G₀W₀, it took 0.45 eV off the gap in the median, and up to 1.7. Here k is in the reciprocal axes of the conventional cell."]}, "run_times": {"this_calculation": ["VASP, vdW-DF-cx single point, 2 runs (28 atoms): 1.9 min (80 k-points) and 2.1 min (3×3×3 k-mesh, spin-polarised, light settings) on 32 vCPUs.", "The learned potential PET-OMat, finite-difference Hessian to precondition DFT's relaxation (28 atoms): 16 s on 4 vCPUs (AMD EPYC).", "VASP, vdW-DF-cx relaxation (28 atoms, 3×3×3 k-mesh, 4 steps): 5.2 min on 32 vCPUs (Intel Xeon).", "VASP, vdW-DF-cx single point with band energies (28 atoms, 36 k-points, bands at 72 k-points): 7.5 min on 32 vCPUs (Intel Xeon).", "Together these used 8.9 vCPU-hours."]}}